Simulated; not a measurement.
{"formula": "NiPtZn2", "space_group": "Fm-3m", "property": "orbital make-up of the electronic states", "method": {"name": "r²SCAN, with Löwdin's projections of the states", "program": "our DFT code", "known_error": "In our tests on 61 crystals, our DFT code and VASP agreed within 0.05 eV on a centre and 1 point on a share nine times in ten, but another choice of orbitals often changes a share by 10 to 60% of itself, and typically moves a centre by 0.1 eV, or by 0.3 for an early metal's d and 0.7 for a metal's p."}, "notes": ["Our DFT code projects the states on free atoms' orbitals, made orthogonal by Löwdin's method, and our own script averages over energy, so counts and shares are approximate.", "A shell's centre is the mean energy of the middle 80% of its filled states, over all its element's atoms, and its marks are the means around their 10% and 90% points. Its count includes its share of the bonds, so a formally empty shell has one too.", "In our tests against measurement (in arXiv:1505.05245 and arXiv:2007.11150), r²SCAN put the d states of Zn and Cd 1.6 to 3.2 eV too high.", "Energies are from the Fermi level, and states are counted down to −12 eV, or −17 for Zn 3d. A shell may have gaps between its marks, so its centre is a mean and needn't be a level. Weight in a distant band can pull a mark far out, and the centre too.", "Densities of states are of both spins, and are converged to about 5%, except beside narrow peaks and in dips. Those at the Fermi level are averaged over about 0.1 eV, so beside a steep edge they take in its tail.", "These states are calculated without spin–orbit coupling, which would split Pt 5d."], "caution": "Some of these results are doubtful; see the notes after them.", "structure": {"cell": {"a": 5.926}, "sites": [["Ni", "4a", 0, 0, 0], ["Pt", "4b", 0.5, 0.5, 0.5], ["Zn", "8c", 0.25, 0.25, 0.25]], "relaxed_in": "r²SCAN", "starting_structure": "a calculated one from the Open Quantum Materials Database"}, "values": {"filled_shells": {"Ni 3d": {"electrons_per_atom": 9.1, "centre_eV": -1.74, "lower_mark_eV": -3.4, "upper_mark_eV": -1.0}, "Pt 5d": {"electrons_per_atom": 9.4, "centre_eV": -3.86, "lower_mark_eV": -6.6, "upper_mark_eV": -1.9}, "Zn 3d": {"electrons_per_atom": 10.0, "centre_eV": -7.55, "lower_mark_eV": -8.0, "upper_mark_eV": -6.5}}, "states_at_the_fermi_level_per_eV_per_atom": 0.38, "mean_states_per_eV_per_atom_in_ranges_from_the_fermi_level": {"−1.5 to 0 eV": 0.79, "−0.3 to 0 eV": 0.3, "0 to 0.3 eV": 0.45, "0 to 1.5 eV": 0.34}, "shares_at_the_fermi_level_percent": {"Ni 3d": 42, "Pt 5d": 15, "Zn 3d": 1, "the rest": 42}, "states_at_the_fermi_level_per_eV_per_atom_of_its_element": {"Ni 3d": 0.64, "Pt 5d": 0.22, "Zn 3d": 0.008}}, "ground_state": {"method": "r²SCAN", "program": "our DFT code", "energy_above_hull_meV_per_atom": 31, "magnetic_order": "ferromagnetic"}, "notes_on_the_results": {"notes": ["Within 1.5 eV of the Fermi level the density of states, per eV and atom and averaged over about 0.1 eV, is highest (2.58) at −1.35 eV. It stays above half of that from −2.18 to −1.18 eV, which reaches beyond those 1.5 eV. Within 1.5 eV of the Fermi level it is lowest (0.24) at the upper end of that range.", "The rest of the states lies in shells that aren't named, such as most elements' outer s, or in no orbital, as between the atoms. At the Fermi level it is so large that the named shells are a poor description. Most metals' empty p shells aren't projected on, so their neighbours' counts and shares take in part of that weight.", "The remaining notes are on the crystal's structure and ground state.", "The crystal lies 31 meV per atom above another structure of this formula, one from OQMD in space group I4/mmm.", "DFT often gives a metal weak moments that the real one lacks, so this one's may not be real."]}, "run_times": {"this_property": ["Our DFT code, r²SCAN single point with density of states, 3 runs (4 atoms, 19×19×19 k-mesh for the density of states, spin-polarised): from 26 s (10×10×10 k-mesh) to 1.7 min (16×16×16 k-mesh) on 4 vCPUs (Intel Xeon), summing to 3.3 min."]}}